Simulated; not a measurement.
{"formula": "La2Fe2In", "space_group": "Immm", "property": "orbital make-up of the electronic states", "method": {"name": "r²SCAN, with Löwdin's projections of the states", "program": "our DFT code", "known_error": "In our tests on 61 crystals, our DFT code and VASP agreed within 0.05 eV on a centre and 1 point on a share nine times in ten, but another choice of orbitals often changes a share by 10 to 60% of itself, and typically moves a centre by 0.1 eV, or by 0.3 for an early metal's d and 0.7 for a metal's p."}, "notes": ["Our DFT code projects the states on free atoms' orbitals, made orthogonal by Löwdin's method, and our own script averages over energy, so counts and shares are approximate.", "A shell's centre is the mean energy of the middle 80% of its filled states, over all its element's atoms, and its marks are the means around their 10% and 90% points. Its count includes its share of the bonds, so a formally empty shell has one too.", "Energies are from the Fermi level, and states are counted down to −12 eV, or −17 for La 5d, In 5s and In 5p. A shell may have gaps between its marks, so its centre is a mean and needn't be a level. Weight in a distant band can pull a mark far out, and the centre too.", "Densities of states are of both spins, and are converged to about 5%, except beside narrow peaks and in dips. Those at the Fermi level are averaged over about 0.1 eV, so beside a steep edge they take in its tail.", "The rest of the states lies in shells that aren't named, such as most elements' outer s, or in no orbital, as between the atoms. Most metals' empty p shells aren't projected on, so their neighbours' counts and shares take in part of that weight.", "The d shell of La is wide enough to take in part of the neighbours' states, so its weight in the filled states and at the Fermi level can be too high.", "The f shell of La is empty in the free atom, so its count is mixed in from other states, and its weight in the filled states and at the Fermi level depends much on the projection.", "These states are calculated without spin–orbit coupling, which would split In 5p.", "The remaining notes are on the crystal's structure and ground state.", "r²SCAN puts the magnetic metals Cr, Fe and Co too low in energy beside many of their compounds, so one that has been made can seem unstable, most of all where that element is among its competing phases.", "r²SCAN can give a metal moments that are too large, or that the real one lacks, and can choose the wrong order."], "caution": "The crystal's structure or ground state is in some doubt; see the notes after the results.", "values": {"filled_shells": {"La 5d": {"electrons_per_atom": 2.3, "centre_eV": -1.72, "lower_mark_eV": -4.6, "upper_mark_eV": -0.4}, "La 4f": {"electrons_per_atom": 0.2, "centre_eV": -1.11, "lower_mark_eV": -3.1, "upper_mark_eV": -0.2}, "Fe 3d": {"electrons_per_atom": 6.6, "centre_eV": -2.54, "lower_mark_eV": -3.7, "upper_mark_eV": -0.6}, "In 5s": {"electrons_per_atom": 1.2, "centre_eV": -5.89, "lower_mark_eV": -6.7, "upper_mark_eV": -2.6}, "In 5p": {"electrons_per_atom": 2.5, "centre_eV": -1.92, "lower_mark_eV": -4.0, "upper_mark_eV": -0.4}}, "states_at_the_fermi_level_per_eV_per_atom": 0.77, "mean_states_per_eV_per_atom_in_ranges_from_the_fermi_level": {"−1.5 to 0 eV": 1.07, "−0.3 to 0 eV": 0.87, "0 to 0.3 eV": 0.81, "0 to 1.5 eV": 1.22}, "shares_at_the_fermi_level_percent": {"Fe 3d": 42, "La 5d": 31, "In 5p": 11, "La 4f": 4, "In 5s": 1, "the rest": 11}, "states_at_the_fermi_level_per_eV_per_atom_of_its_element": {"La 5d": 0.6, "La 4f": 0.083, "Fe 3d": 0.82, "In 5s": 0.02, "In 5p": 0.44}}, "structure": {"cell": {"a": 4.487, "b": 5.752, "c": 9.386}, "sites": [["La", "4i", 0, 0, 0.3004], ["Fe", "4g", 0, 0.2829, 0], ["In", "2b", 0, 0.5, 0.5]], "relaxed_in": "r²SCAN", "starting_structure": "a guess, made by putting other elements into a known structure and scaling its cell"}, "ground_state": {"method": "r²SCAN", "program": "our DFT code", "energy_above_hull_meV_per_atom": 267, "magnetic_order": "antiferromagnetic"}, "notes_on_the_results": {"notes": ["Within 1.5 eV of the Fermi level the density of states, per eV and atom and averaged over about 0.1 eV, is highest (1.66) at +1.35 eV. Within 1.5 eV of the Fermi level it is lowest (0.75) at −0.05 eV.", "The remaining notes are on the crystal's structure and ground state.", "Another structure of this formula, one built by analogy with a form of La₂Ni₂In, in space group Pbam, lies 23 meV per atom below the crystal.", "In its magnetic order, a distortion strains the crystal by up to 0.6%, which is averaged out in the structure that is given."]}, "run_times": {"this_property": ["Our DFT code, r²SCAN single point with density of states (10 atoms, 180 k-points, 1,440-point k-mesh for the density of states, spin-polarised): 2.0 min on 16 vCPUs (AMD EPYC)."]}}